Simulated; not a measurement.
{"step": "CCHCHCHCC* → CCCHCHCC* + H*", "face": "C54-TiSi₂(131)", "about": "Part of a network of reactions for the thermal atomic layer deposition of TiSi2 on itself. The slab was cut from the crystal at rev-vdW-DF2's lattice (a = 4.805, b = 8.267, c = 8.541 Å), and is 7.5 Å thick, with its lowest 50% of atoms held and Si and Ti outermost. In rev-vdW-DF2 its surface energy is 10% above that of the lowest face that was tried, (111), at chemical potentials midway between those of the film's equilibria with its two neighbouring solids. In rev-vdW-DF2's tests of this slab with Cl, CO and an adatom, a finer k-mesh than the energies' moved an energy of adsorption by up to 0.01 eV (0.8%), a wider cell (where the site was the same) by 0.008 eV (0.5%), and more held layers by 0.01 eV (0.7%), where the percentages are of those energies' mean size. By rev-vdW-DF2's static energies this ending would take up more Si even at the film's Si-poor limit, so a lone fragment here binds to a face that would probably be partly covered. The film is taken to be this form of the crystal, though it may grow in another, or be amorphous.", "method": "Plane-wave PAW DFT in our DFT code. rev-vdW-DF2 made the structures and vibrations, from starts that learned potentials proposed, and r²SCAN+rVV10, optB88-vdW and RPBE are single points on those structures. optB88-vdW is close kin to rev-vdW-DF2, so their agreement shows little, and RPBE has no dispersion, so it binds large fragments too weakly. A star marks what is adsorbed. Each fragment is alone in its cell on a clean face, where a film that grows is crowded and rough. Energies are electronic, with no zero-point energy unless they say so. The slab is Ti24Si48, with its lowest 36 atoms held, in a cell of 1.11 nm² by 25 Å, with a dipole correction. Its k-mesh is 2×2 shifted for structures and 3×3 shifted for energies, which are extrapolated from a Gaussian smearing of 0.2 eV. Each energy had a search for lower electronic states. rev-vdW-DF2's also tested for a magnet, and the other methods have spin only where it found one. Wavenumbers are with the slab held still, so by the reduced mass the stretch of a bond to one of its atoms is too low, by up to about half where that atom is much the lighter. Reactants and products are each at their lowest found, and apart, from runs that aren't among those timed here. Atoms count as bonded within 1.22 times the sum of their covalent radii plus 0.1 Å, and hollows of different stacking aren't told apart.", "search": "The learned potential PET-MAD began 18 scans and 40 guesses with the bonds half made, and refined the lowest, which it also tried at 24 other places. Another learned potential climbed from 32 copies of the lowest tops. DFT tried 3 of the lowest paths, and a lower one may exist. Moves between sites and conformers are taken to be faster than the step. One calculator jumped between all these structures, which is the likely cause of any warning on its trajectory's energy.", "known_errors": ["Against 15 barriers of small molecules on Ru, Rh, Ir and NiAl, derived from measurements (three are those of functionals that match molecular beams, one of them RPBE), the mean absolute error was 0.41 eV (46% of the mean size) in rev-vdW-DF2, 0.50 (55%) in r²SCAN+rVV10, 0.35 (39%) in optB88-vdW and 0.16 (18%) in RPBE. On average rev-vdW-DF2 put the 7 from the gas 0.56 eV (77%) too low, the 5 splittings on the surface 0.29 eV (31%) too low and the 3 recombinations 0.28 eV (22%) too high. In rev-vdW-DF2, 29 differences between them of over 0.2 eV (0.87 on average) were 58% off, and 86% had the right sign. So rev-vdW-DF2 missed our pass mark (0.2 eV and 25%, with differences under 50% off and 85% right in sign). RPBE met it. Trends between faces are barely tested. No measured case had a halogen, a precursor or a large ligand, or was on Mo or a silicide.", "A random 162 steps were searched again on PET-MAD alone, about three times as hard and from another seed. In rev-vdW-DF2 its top was over 0.1 eV lower (about 14% of a typical barrier) in 24, and that much higher in 11. Only 10 of the lower ones were converged saddles that lead to the products, and those were at most 0.5 eV lower.", "As a test of the program alone, VASP made r²SCAN+rVV10 single points on the same structures for 1099 steps of smaller fragments without spin. Its barriers differed from our DFT code's by a mean 0.004 eV (0.6% of their mean size), and by at most 0.03."], "outcome": "The top is a saddle that was converged on DFT's forces, with a negative curvature along its mode. DFT relaxations from its two sides gave the structures before and after it. Those could stop at 0.05 eV/Å, so either may be a shelf and no true minimum.", "top_above_the_reactants_eV": {"rev-vdW-DF2": 1.45, "r²SCAN+rVV10": 1.57, "optB88-vdW": 1.52, "RPBE": 1.58, "range": "0.13 eV, 8% of their mean size (0.12 eV without RPBE)"}, "reaction_energy_eV": {"rev-vdW-DF2": 0.3, "r²SCAN+rVV10": 0.43, "optB88-vdW": 0.43, "RPBE": 0.36, "range": "0.13 eV, 34% of their mean size (0.13 eV without RPBE)", "signs": "agree"}, "rates": {"about": "By transition-state theory, at kT/h over the highest in free energy of the top and the two sides, with no tunnelling, diffusion or count of equivalent paths. Where two fragments meet, a constant is per site, and is to be multiplied by both coverages. The adsorbate's atoms vibrate harmonically on a rigid slab, with imaginary modes and those under 50 cm⁻¹ raised to that, which understates the entropy of what is loosely bound.", "°C": [200, 300, 400], "forward": {"rev-vdW-DF2_zero_point_change_to_the_top_eV": -0.21, "rev-vdW-DF2_prefactor_over_the_top_at_300_°C_per_s": "8.0e+12", "log10_rate_constant_per_s": {"rev-vdW-DF2": [-0.4, 2.0, 3.7], "r²SCAN+rVV10": [-1.7, 1.0, 2.8], "optB88-vdW": [-1.1, 1.4, 3.2], "RPBE": [-1.7, 0.9, 2.8], "range": [1.3, 1.1, 0.9], "range_without_RPBE": [1.3, 1.0, 0.9]}}, "backward": {"rev-vdW-DF2_zero_point_change_to_the_top_eV": -0.01, "rev-vdW-DF2_prefactor_over_the_top_at_300_°C_per_s": "7.7e+12", "log10_rate_constant_per_s": {"rev-vdW-DF2": [0.8, 2.9, 4.4], "r²SCAN+rVV10": [0.8, 2.9, 4.4], "optB88-vdW": [1.3, 3.4, 4.8], "RPBE": [0.0, 2.3, 3.9], "range": [1.3, 1.1, 0.9], "range_without_RPBE": [0.5, 0.5, 0.4]}}}, "in_rev-vdW-DF2": {"apart": {"CCHCHCHCC*": "C to 2 Si and 1 Ti; C to 1 Si and 1 Ti; C to 1 Ti (×3); C to 2 Si and 2 Ti", "CCCHCHCC*": "C to 2 Si and 1 Ti (×2); C to 1 Si and 1 Ti (×2); C to 1 Ti (×2)", "H*": "H to 2 Ti"}, "along_the_path": {"before": {"eV_against_the_top_on_the_structures_mesh": -0.3, "parting_C7–H8_Å": 1.15, "bonded": "C to 1 Si and 2 Ti; C to 1 Si and 1 Ti; C to 1 Ti (×2); C to 2 Ti; H to 1 Ti; C to 2 Si and 2 Ti"}, "top": {"eV_against_the_top_on_the_structures_mesh": 0.0, "parting_C7–H8_Å": 1.55, "bonded": "C to 1 Si and 2 Ti; C to 2 Si and 1 Ti; C to 1 Ti (×2); C to 2 Ti; H to 1 Si and 1 Ti; C to 2 Si and 2 Ti"}, "after": {"eV_against_the_top_on_the_structures_mesh": -0.34, "parting_C7–H8_Å": 2.41, "bonded": "C to 1 Si and 2 Ti (×2); C to 2 Si and 1 Ti; C to 1 Ti (×2); H to 1 Si and 1 Ti; C to 2 Si and 2 Ti"}}, "at_the_top": {"bonds_to_the_slab_Å": {"C1–Si(s)": [1.92], "C1–Ti(s)": [2.01, 2.25], "C2–Si(s)": [1.9, 2.38], "C2–Ti(s)": [2.35], "C3–Ti(s)": [2.29], "C5–Ti(s)": [2.3], "C7–Ti(s)": [2.18, 2.32], "H8–Ti(s)": [1.82], "H8–Si(s)": [1.85], "C9–Si(s)": [1.89, 1.92], "C9–Ti(s)": [2.31, 2.46]}, "own_bonds_Å": {"C1–C2": 1.47, "C2–C3": 1.44, "C3–H4": 1.09, "C3–C5": 1.43, "C5–H6": 1.09, "C5–C7": 1.41, "C7–C9": 1.45}, "bader_charge_e": -4.48, "bader_charges_e": {"C1": -1.29, "C2": -0.84, "C3": -0.14, "H4": 0.05, "C5": -0.09, "H6": 0.06, "C7": -0.43, "H8": -0.21, "C9": -1.58}, "work_function_eV": {"clean": 4.38, "with_it": 4.37}, "d_band_centre_of_the_bonded_atoms_when_clean_eV": 1.06, "largest_move_of_a_slab_atom_Å": 0.83, "wavenumbers_cm-1": "956i 229 263 332 344 348 372 396 485 507 551 575 606 733 775 844 866 892 1007 1098 1181 1264 1339 1411 1534 3039 3051", "structure_Å": "C1 0.00 0.00 0.64; C2 -0.87 -1.13 0.96; C3 -1.93 -1.15 1.94; H4 -2.00 -0.30 2.63; C5 -2.96 -2.14 2.01; H6 -3.77 -1.97 2.73; C7 -3.07 -3.21 1.10; H8 -1.57 -3.60 1.04; C9 -4.09 -4.13 0.64; Si(s) -1.37 0.64 -0.56; Ti(s) 1.66 -0.96 -0.54; Ti(s) 0.73 1.76 0.00; Ti(s) -2.96 -1.24 -0.11; Si(s) -0.27 -2.70 0.08; Ti(s) -2.13 -4.25 -0.57; Si(s) -4.53 -3.10 -0.92; Ti(s) -6.43 -4.52 0.00; Si(s) -3.93 -6.00 0.35"}}, "notes_on_the_results": {"doubts": ["The top moves an atom of the slab by 0.83 Å, so it doesn't simply lie on the face as that was cut."]}, "run_times": ["a search for a fragment's poses with the learned potential PET-MAD (81 atoms): 763 s on 16 vCPUs (AMD EPYC).", "a search for a step's saddles with the learned potential PET-MAD (81 atoms): 764 s on 16 vCPUs (AMD EPYC).", "rev-vdW-DF2 search for a saddle and its ends in our DFT code, with the learned potential PET-MAD choosing the steps, 2 runs (81 atoms): 236 to 484 s each on 16 vCPUs (AMD EPYC).", "rev-vdW-DF2 relaxation of a slab in our DFT code (72 atoms): 31 s on 16 vCPUs (AMD EPYC).", "rev-vdW-DF2 single point on a slab in our DFT code, with a search for lower electronic states, 3 runs (72 to 81 atoms): 14 to 422 s each on 16 vCPUs (AMD EPYC, Intel Xeon).", "r²SCAN+rVV10 single point on a slab in our DFT code, with a search for lower electronic states, 2 runs (72 to 81 atoms): 101 to 104 s each on 16 vCPUs (AMD EPYC).", "optB88-vdW single point on a slab in our DFT code, with a search for lower electronic states, 2 runs (72 to 81 atoms): 31 to 60 s each on 16 vCPUs (AMD EPYC, Intel Xeon).", "RPBE single point on a slab in our DFT code, with a search for lower electronic states, 2 runs (72 to 81 atoms): 40 to 45 s each on 16 vCPUs (AMD EPYC, Intel Xeon).", "searches for saddles and their ends with a learned potential, and not DFT (81 atoms): 22 s on one shared H100.", "rev-vdW-DF2 force constants of an adsorbate by finite differences in our DFT code, 2 runs (81 atoms): 251 to 489 s each on 16 vCPUs (AMD EPYC)."]}